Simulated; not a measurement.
{"formula": "AgZnGaF6", "space_group": "P-31c", "property": "lattice thermal conductivity", "of": {"temperature_K": 300}, "method": {"name": "the phonons' Boltzmann equation with three-phonon, four-phonon and isotope scattering, and wave-like tunnelling between branches, on forces from r²SCAN", "program": "The DFT code, phono3py 4.13 and FourPhonon 1.3, with our own scripts for the force constants", "known_error": "In our test of r²SCAN near 300 K on 7 crystals with such strongly damped phonons, it was typically a factor of 1.4 from the measured value, and mostly too low."}, "notes": ["The crystal is taken as perfectly ordered, and any mixing of its elements on one kind of site, as in a solid solution, would usually lower the conductivity, and greatly if their masses differ widely.", "The conductivity is a mean over directions, for the perfect lattice as it is at 0 K, whether or not that survives to this temperature.", "The force constants were fitted to the forces in 78 randomly displaced supercells, with Born charges found by perturbation theory with r²SCAN.", "The strongest bonds set the cubic forces' share, which says little of a loosely held atom.", "The carriers' medians are weighted by the heat that each mode carries, and that of the free path needn't be the product of the other two. These medians follow whichever modes still carry the heat, so more scattering can raise them.", "Branches are counted from the lowest at each wavevector.", "The phonons' mesh has 405 wavevectors, and a listed mode's share of the heat is that of all its equivalent wavevectors together. The modes nearest Γ also stand for the longer waves that the mesh misses, so their shares, and those of the lowest frequencies, depend on the mesh. The four-phonon rates are sampled at random, so the lifetime and share of a mode that is scattered mostly that way can be far off.", "Tunnelling between branches is in the conductivity, and is left out of the shares of the heat and of the medians.", "Wavevectors q are in the reciprocal axes of the conventional cell.", "The remaining notes are on the crystal's structure and ground state.", "r²SCAN puts Cu's and Ag's filled d levels too high, so such a compound's gap is typically 1 to 2 eV too narrow, and can close."], "caution": "Some of these results are doubtful; see the notes after them.", "values": {"conductivity_W_per_m_K": 1.6, "conductivity_by_axis_W_per_m_K": {"a": 1.9, "b": 1.9, "c": 0.98}, "isotopically_pure_conductivity_W_per_m_K": 1.6, "conductivity_in_100_nm_grains_W_per_m_K": 1.5, "conductivity_by_axis_within_one_100_nm_grain_W_per_m_K": {"a": 1.8, "b": 1.8, "c": 0.87}, "frequency_below_which_heat_is_carried_in_100_nm_grains_cm-1": {"50%": 50, "90%": 213}, "percent_of_heat_by_the_lowest_three_branches_in_100_nm_grains": 46, "lattice_thermal_diffusivity_mm2_per_s": 0.62, "isochoric_heat_capacity_MJ_per_m3_K": 2.61, "heat_carriers": {"median_free_path_nm": 5.8, "median_speed_km_per_s": 1.8, "median_lifetime_ps": 3.6, "percent_of_heat_capacity_that_carries_half_the_heat": 2.1}, "frequency_below_which_heat_is_carried_cm-1": {"50%": 45, "90%": 210}, "percent_of_heat_by_frequency_cm-1": {"0 to 50": 55, "50 to 100": 25, "100 to 150": 6, "150 to 200": 4, "200 to 250": 4, "250 to 300": 1, "300 to 350": 1, "over 350": 4}, "percent_of_heat_by_branch": {"1": 14, "2": 20, "3": 15, "4": 14, "5": 7, "6": 4, "7 to 54": 25}, "modes_that_carry_the_most_heat": [{"branch": 3, "at": "q = (1/9, 0, 0)", "equivalent_wavevectors": 6, "frequency_cm-1": 39, "speed_km_per_s": 4.6, "lifetime_ps": 7.1, "percent_of_heat": 5.8}, {"branch": 4, "at": "q = (1/9, 0, 1/5)", "equivalent_wavevectors": 12, "frequency_cm-1": 43, "speed_km_per_s": 4.2, "lifetime_ps": 4.7, "percent_of_heat": 5.1}, {"branch": 2, "at": "q = (1/9, 0, 1/5)", "equivalent_wavevectors": 12, "frequency_cm-1": 20, "speed_km_per_s": 2.3, "lifetime_ps": 14, "percent_of_heat": 4.6}, {"branch": 1, "at": "q = (1/9, 0, 1/5)", "equivalent_wavevectors": 12, "frequency_cm-1": 18, "speed_km_per_s": 1.8, "lifetime_ps": 18, "percent_of_heat": 3.7}, {"branch": 2, "at": "q = (1/9, 0, 0)", "equivalent_wavevectors": 6, "frequency_cm-1": 19, "speed_km_per_s": 2.3, "lifetime_ps": 14, "percent_of_heat": 2.9}, {"branch": 3, "at": "q = (0, 0, 1/5)", "equivalent_wavevectors": 2, "frequency_cm-1": 20, "speed_km_per_s": 3.1, "lifetime_ps": 23, "percent_of_heat": 2.3}, {"branch": 5, "at": "q = (1/9, 0, 2/5)", "equivalent_wavevectors": 12, "frequency_cm-1": 53, "speed_km_per_s": 3.3, "lifetime_ps": 3.7, "percent_of_heat": 1.9}, {"branch": 1, "at": "q = (1/9, 0, 0)", "equivalent_wavevectors": 6, "frequency_cm-1": 12, "speed_km_per_s": 1.4, "lifetime_ps": 22, "percent_of_heat": 1.6}], "heat_capacity_weighted_anharmonic_linewidth_percent_of_frequency": 4.5, "cubic_forces_at_classical_thermal_displacements_percent_of_harmonic": 21, "four_phonon_percent_of_heat_carrying_phonons_scattering": 17, "tunnelling_percent_of_conductivity": 23}, "structure": {"cell": {"a": 5.252, "c": 10.24}, "sites": [["Ag", "2b", 0, 0, 0], ["Zn", "2c", "1/3", "2/3", 0.25], ["Ga", "2d", "2/3", "1/3", 0.25], ["F", "12i", 0.019, 0.3823, 0.6467]], "relaxed_in": "r²SCAN", "starting_structure": "a calculated one from the Alexandria database"}, "ground_state": {"method": "r²SCAN", "program": "dft", "energy_above_hull_meV_per_atom": 20, "magnetic_order": "none"}, "notes_on_the_results": {"notes": ["The conductivity would be 16% higher without four-phonon scattering, and unchanged in the relaxation-time approximation.", "Our own correction for the longest sound waves, which phono3py's mesh samples poorly, gives 9% of the conductivity.", "The grains' walls are taken to scatter every phonon. The conductivity in grains includes 0.37 W/(m K) of tunnelling, which was calculated again with the walls' scattering added to the modes' widths. The values by axis within one grain include tunnelling.", "Tunnelling isn't calculated again for the mean values without four-phonon scattering and with one isotope of each element, but is held at 0.37 W/(m K).", "By the fitted force constants, the lowest optical mode at Γ is 47 cm⁻¹, moving the atoms mostly perpendicular to c, with 46% of its kinetic energy on F, 27% on Ga and 27% on Zn; and the lowest mode of the waves that double the cell, at A, is 29 cm⁻¹, moving the atoms mostly perpendicular to c, with 34% of its kinetic energy on F, 25% on Ag, 21% on Ga and 20% on Zn. Under 40 cm⁻¹ the fit can be off by tens of cm⁻¹, and can hide a weak instability. A mode can be low because its atoms are heavy, so these shares needn't show which atom is held most loosely.", "At 300 K its phonons are strongly damped. Heat then also shifts their frequencies, which is left out, and can change the value by a third or more.", "A separate calculation of its harmonic spectrum, by frozen waves, found no imaginary mode at its own wavevectors."]}, "run_times": {"this_property": ["Drawing of randomly displaced supercells: 2 s on 4 vCPUs (AMD EPYC).", "r²SCAN single point, 76 runs: from 6 s (54 atoms, 2×2×2 k-mesh) to 23 s (90 atoms, 6 k-points) on 16 vCPUs (AMD EPYC), summing to 15 min.", "r²SCAN single point, 6 runs (54 atoms, 6 k-points): 15 to 18 s each on 4 vCPUs (AMD EPYC), summing to 99 s.", "r²SCAN DFPT permittivity and Born charges with their ground state (18 atoms, 75 k-points, further k-points of its own for the field's response): 22 s on 16 vCPUs (AMD EPYC).", "phono3py and FourPhonon, phonon Boltzmann transport with three-phonon scattering and randomly sampled four-phonon processes, after a fit of force constants to given forces (18 atoms, 405 three-phonon q-points): 3.7 min on 16 vCPUs (AMD EPYC).", "Together these used 5.3 vCPU-hours."]}}